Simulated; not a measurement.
{"material": "TiAl(101) on O-ended PdCoO₂(0001) (delafossite structure)", "family": "metal films on ceramics with which they would react", "design": {"metal": "TiAl(101)", "substrate": "PdCoO2(0001):O"}, "interface": "TiAl(101) on O-ended PdCoO₂(0001) (delafossite structure)", "metal_structure": "L1₀", "model": "A clean film on a clean face, at 0 K. It is strained to a common cell with at least six of its atoms to a layer, and never to a smaller one or a multiple of that, even where the two lattices match, so it usually meets the face at many different sites. The work of adhesion is the work to part them, or twice the metal's surface energy if that is less. The contact angle follows from it by the Young–Dupré equation.", "method": "r²SCAN+rVV10 with PAW at 450 eV, in the DFT code. The learned potential PET-MAD searched for the face's reconstruction and the film's placing, and DFT relaxed the lowest that it found, with the ceramic's lower half held and the film's outer layers rigid. There is no dipole correction. Each material's crystal and surface energy, and an insulator's band edges, were calculated once beforehand, and aren't among this design's timed runs.", "check_against_measurements": {"summary": "This method failed its check. On 45 pairs that would react, changes in the work of adhesion were 1.3 J/m² from those of liquid drops, mostly read at second hand, where 0.45 was allowed and predicting none gives 0.94. Under half of the large changes had the right sign. The drops' works were divided by 0.78, for temperature. A real drop lies on the products of its reaction, while this film lies on the unreacted crystal. The angle was not scored, and the height and any barrier are unchecked.", "properties": {}}, "warnings": ["This face's ending names its highest atoms, or an ionic crystal's highest cation, which needn't make up its whole outer plane.", "The film is perfectly ordered, and none of its elements is let gather at a face. Its contact angle is only formal."], "caution": "Some of these results are doubtful; see the notes after them.", "work_of_adhesion_J_per_m2": 4.09, "work_to_part_J_per_m2": 4.6, "work_to_part_before_sides_relax_J_per_m2": 6.35, "work_to_part_by_PET_MAD_J_per_m2": 4.05, "given_back_as_sides_relax_J_per_m2": {"film": 0.16, "ceramic": 1.6}, "contact_angle_degrees": 0, "metal_surface_energy_J_per_m2": 2.05, "ceramic_surface_energy_mean_of_both_faces_J_per_m2": 2.5, "first_layer_above_highest_ceramic_atom_angstrom": 1.24, "first_layer_to_nearest_ceramic_atom": {"Al–Pd": {"least_angstrom": 5.78, "mean_angstrom": 5.87, "film_atoms": 5, "film_atoms_near_the_least": 5, "near_means_within_angstrom": 0.35}, "Al–O": {"least_angstrom": 1.87, "mean_angstrom": 1.88, "film_atoms": 5, "film_atoms_near_the_least": 5, "near_means_within_angstrom": 0.35}, "Al–Co": {"least_angstrom": 2.86, "mean_angstrom": 3.01, "film_atoms": 5, "film_atoms_near_the_least": 5, "near_means_within_angstrom": 0.35}, "Ti–Pd": {"least_angstrom": 5.65, "mean_angstrom": 5.8, "film_atoms": 5, "film_atoms_near_the_least": 4, "near_means_within_angstrom": 0.35}, "Ti–O": {"least_angstrom": 1.89, "mean_angstrom": 2.0, "film_atoms": 5, "film_atoms_near_the_least": 5, "near_means_within_angstrom": 0.35}, "Ti–Co": {"least_angstrom": 2.71, "mean_angstrom": 2.95, "film_atoms": 5, "film_atoms_near_the_least": 4, "near_means_within_angstrom": 0.35}}, "in_the_top_angstrom_of_a_cell_of_the_bare_face": "1 O and 1 Co", "area_angstrom2": 68.6, "film_principal_strains": [0.0621, -0.0673], "angle_as_laid_between_film_shortest_in_plane_bond_and_face_shortest_repeat_degrees": 19.1, "k_mesh": [4, 3, 1], "crystals": ["PdCoO₂ is indexed in R-3m, with a = 2.814 Å, c = 17.721 Å, as DFT relaxed it. It started from the Materials Project's entry mp-18919, which PET-MAD relaxed first.", "TiAl is indexed in P4/mmm, with a = 2.806 Å, c = 4.057 Å, as DFT relaxed it. It started from the Materials Project's entry mp-1953, which PET-MAD relaxed first."], "structure_relaxed_by_PET_MAD": {"cell_angstrom": [[-1.407, 7.31, 0.0], [-8.441, -4.873, 0.0], [0.0, 0.0, 29.583]], "elements": ["Pd", "Pd", "Pd", "Pd", "Pd", "Pd", "Pd", "Pd", "Pd", "Pd", "O", "O", "O", "O", "O", "O", "O", "O", "O", "O", "Co", "Co", "Co", "Co", "Co", "Co", "Co", "Co", "Co", "Co", "O", "O", "O", "O", "O", "O", "O", "O", "O", "O", "Pd", "Pd", "Pd", "Pd", "Pd", "Pd", "Pd", "Pd", "Pd", "Pd", "O", "O", "O", "O", "O", "O", "O", "O", "O", "O", "Co", "Co", "Co", "Co", "Co", "Co", "Co", "Co", "Co", "Co", "O", "O", "O", "O", "O", "O", "O", "O", "O", "O", "Ti", "Ti", "Ti", "Ti", "Ti", "Al", "Al", "Al", "Al", "Al", "Ti", "Ti", "Ti", "Ti", "Ti", "Al", "Al", "Al", "Al", "Al", "Ti", "Ti", "Ti", "Ti", "Ti", "Al", "Al", "Al", "Al", "Al", "Ti", "Ti", "Ti", "Ti", "Ti", "Al", "Al", "Al", "Al", "Al"], "positions_angstrom": [[-5.625, -1.62, 5.5], [-7.032, 0.816, 5.5], [-2.811, -1.62, 5.5], [-4.218, 0.816, 5.5], [-5.625, 3.253, 5.5], [-1.404, 0.816, 5.5], [-2.811, 3.253, 5.5], [-7.032, -4.057, 5.5], [-8.438, -1.62, 5.5], [-1.404, 5.69, 5.5], [-5.627, -1.624, 7.548], [-7.034, 0.813, 7.548], [-2.813, -1.624, 7.548], [-4.22, 0.813, 7.548], [-5.627, 3.249, 7.548], [-1.406, 0.813, 7.548], [-2.813, 3.249, 7.548], [-7.034, -4.061, 7.548], [-8.44, -1.624, 7.548], [-1.406, 5.686, 7.548], [-7.034, -2.436, 8.507], [-8.441, 0.0, 8.507], [-4.22, -2.436, 8.507], [-5.627, 0.0, 8.507], [-7.034, 2.437, 8.507], [-2.813, 0.0, 8.507], [-4.22, 2.437, 8.507], [-8.441, -4.873, 8.507], [-1.406, 2.437, 8.507], [-2.813, 4.874, 8.507], [-7.034, -0.812, 9.472], [-8.441, 1.624, 9.472], [-4.22, -0.812, 9.472], [-5.627, 1.624, 9.472], [-5.627, -3.249, 9.472], [-2.814, 1.624, 9.472], [-4.221, 4.061, 9.472], [-8.441, -3.249, 9.472], [-1.407, 4.061, 9.472], [-1.407, -0.812, 9.472], [-7.037, -0.813, 11.469], [-8.44, 1.624, 11.476], [-4.226, -0.823, 11.453], [-5.639, 1.611, 11.461], [-5.64, -3.258, 11.469], [-2.816, 1.624, 11.454], [-4.231, 4.053, 11.449], [-8.444, -3.248, 11.469], [-1.407, 4.07, 11.462], [-1.408, -0.808, 11.454], [-7.044, -0.81, 13.506], [-8.434, 1.629, 13.525], [-4.235, -0.835, 13.457], [-5.656, 1.594, 13.481], [-5.657, -3.269, 13.506], [-2.818, 1.627, 13.46], [-4.244, 4.046, 13.447], [-8.445, -3.24, 13.497], [-1.403, 4.085, 13.488], [-1.412, -0.798, 13.463], [-5.628, -1.633, 14.431], [-7.047, 0.804, 14.459], [-2.825, -1.633, 14.381], [-4.224, 0.792, 14.393], [-5.638, 3.212, 14.404], [-1.42, 0.826, 14.423], [-2.826, 3.259, 14.392], [-7.051, -4.061, 14.449], [-8.454, -1.606, 14.414], [-1.426, 5.7, 14.432], [-6.997, -2.412, 15.575], [-8.527, 0.08, 15.822], [-4.2, -2.514, 15.494], [-5.598, -0.013, 15.505], [-6.955, 2.319, 15.956], [-2.821, -0.004, 15.43], [-4.22, 2.404, 15.438], [-8.509, -4.844, 15.526], [-1.449, 2.469, 15.535], [-2.846, 4.874, 15.428], [-7.41, 3.991, 17.145], [-9.634, 5.751, 17.094], [-12.726, 2.434, 17.352], [-11.895, 7.76, 17.159], [-14.976, 4.458, 17.143], [-9.216, 8.502, 17.221], [-9.98, 3.07, 17.313], [-13.197, -0.156, 17.218], [-12.196, 5.058, 17.223], [-6.932, 6.717, 17.285], [-9.297, 1.669, 19.465], [-11.544, 3.63, 19.49], [-6.231, 5.13, 19.453], [-13.804, 5.591, 19.406], [-8.502, 7.051, 19.415], [-8.056, 9.756, 19.475], [-8.885, 4.369, 19.463], [-11.964, 0.933, 19.502], [-11.132, 6.307, 19.432], [-14.292, 2.961, 19.506], [-8.235, 2.849, 21.775], [-10.486, 4.798, 21.775], [-13.581, 1.387, 21.775], [-12.737, 6.748, 21.775], [-7.391, 8.21, 21.775], [-6.969, 10.89, 21.775], [-7.813, 5.529, 21.775], [-10.908, 2.118, 21.775], [-10.064, 7.479, 21.775], [-13.159, 4.067, 21.775], [-7.233, 3.953, 24.083], [-9.484, 5.902, 24.083], [-12.579, 2.491, 24.083], [-11.735, 7.852, 24.083], [-14.83, 4.44, 24.083], [-9.062, 8.583, 24.083], [-9.906, 3.222, 24.083], [-13.001, -0.19, 24.083], [-12.157, 5.171, 24.083], [-6.811, 6.633, 24.083]]}, "structure_relaxed_by_DFT": {"cell_angstrom": [[-1.407, 7.31, 0.0], [-8.441, -4.873, 0.0], [0.0, 0.0, 29.583]], "elements": ["Pd", "Pd", "Pd", "Pd", "Pd", "Pd", "Pd", "Pd", "Pd", "Pd", "O", "O", "O", "O", "O", "O", "O", "O", "O", "O", "Co", "Co", "Co", "Co", "Co", "Co", "Co", "Co", "Co", "Co", "O", "O", "O", "O", "O", "O", "O", "O", "O", "O", "Pd", "Pd", "Pd", "Pd", "Pd", "Pd", "Pd", "Pd", "Pd", "Pd", "O", "O", "O", "O", "O", "O", "O", "O", "O", "O", "Co", "Co", "Co", "Co", "Co", "Co", "Co", "Co", "Co", "Co", "O", "O", "O", "O", "O", "O", "O", "O", "O", "O", "Ti", "Ti", "Ti", "Ti", "Ti", "Al", "Al", "Al", "Al", "Al", "Ti", "Ti", "Ti", "Ti", "Ti", "Al", "Al", "Al", "Al", "Al", "Ti", "Ti", "Ti", "Ti", "Ti", "Al", "Al", "Al", "Al", "Al", "Ti", "Ti", "Ti", "Ti", "Ti", "Al", "Al", "Al", "Al", "Al"], "positions_angstrom": [[-5.625, -1.62, 5.5], [-7.032, 0.816, 5.5], [-2.811, -1.62, 5.5], [-4.218, 0.816, 5.5], [-5.625, 3.253, 5.5], [-1.404, 0.816, 5.5], [-2.811, 3.253, 5.5], [-7.032, -4.057, 5.5], [-8.438, -1.62, 5.5], [-1.404, 5.69, 5.5], [-5.627, -1.624, 7.548], [-7.034, 0.813, 7.548], [-2.813, -1.624, 7.548], [-4.22, 0.813, 7.548], [-5.627, 3.249, 7.548], [-1.406, 0.813, 7.548], [-2.813, 3.249, 7.548], [-7.034, -4.061, 7.548], [-8.44, -1.624, 7.548], [-1.406, 5.686, 7.548], [-7.034, -2.436, 8.507], [-8.441, 0.0, 8.507], [-4.22, -2.436, 8.507], [-5.627, 0.0, 8.507], [-7.034, 2.437, 8.507], [-2.813, 0.0, 8.507], [-4.22, 2.437, 8.507], [-8.441, -4.873, 8.507], [-1.406, 2.437, 8.507], [-2.813, 4.874, 8.507], [-7.034, -0.812, 9.472], [-8.441, 1.624, 9.472], [-4.22, -0.812, 9.472], [-5.627, 1.624, 9.472], [-5.627, -3.249, 9.472], [-2.814, 1.624, 9.472], [-4.221, 4.061, 9.472], [-8.441, -3.249, 9.472], [-1.407, 4.061, 9.472], [-1.407, -0.812, 9.472], [-7.036, -0.816, 11.477], [-8.437, 1.626, 11.485], [-4.226, -0.828, 11.46], [-5.638, 1.608, 11.467], [-5.642, -3.26, 11.477], [-2.82, 1.62, 11.454], [-4.229, 4.054, 11.454], [-8.454, -3.244, 11.478], [-1.406, 4.07, 11.464], [-1.405, -0.81, 11.459], [-7.042, -0.81, 13.502], [-8.429, 1.631, 13.532], [-4.234, -0.846, 13.464], [-5.657, 1.583, 13.481], [-5.657, -3.279, 13.506], [-2.819, 1.622, 13.452], [-4.246, 4.048, 13.444], [-8.454, -3.232, 13.494], [-1.397, 4.082, 13.478], [-1.402, -0.806, 13.458], [-5.63, -1.644, 14.437], [-7.044, 0.8, 14.474], [-2.822, -1.643, 14.383], [-4.221, 0.786, 14.394], [-5.636, 3.203, 14.402], [-1.423, 0.824, 14.419], [-2.824, 3.253, 14.384], [-7.054, -4.064, 14.457], [-8.457, -1.601, 14.408], [-1.422, 5.697, 14.432], [-7.014, -2.414, 15.568], [-8.509, 0.077, 15.797], [-4.192, -2.549, 15.537], [-5.598, -0.029, 15.523], [-6.916, 2.275, 15.962], [-2.812, -0.014, 15.408], [-4.212, 2.408, 15.407], [-8.517, -4.843, 15.544], [-1.452, 2.476, 15.546], [-2.837, 4.863, 15.419], [-7.405, 3.982, 17.113], [-9.618, 5.759, 17.106], [-12.755, 2.448, 17.295], [-11.876, 7.763, 17.132], [-14.941, 4.42, 17.108], [-9.21, 8.494, 17.209], [-9.981, 3.078, 17.31], [-13.168, -0.173, 17.21], [-12.182, 5.068, 17.221], [-6.947, 6.699, 17.3], [-9.294, 1.671, 19.453], [-11.537, 3.639, 19.447], [-6.234, 5.135, 19.417], [-13.816, 5.596, 19.366], [-8.511, 7.053, 19.406], [-8.059, 9.744, 19.442], [-8.888, 4.353, 19.445], [-11.973, 0.932, 19.463], [-11.153, 6.3, 19.42], [-14.304, 2.953, 19.485], [-8.218, 2.876, 21.742], [-10.469, 4.825, 21.742], [-13.564, 1.414, 21.742], [-12.72, 6.775, 21.742], [-7.374, 8.237, 21.742], [-6.952, 10.917, 21.742], [-7.796, 5.556, 21.742], [-10.891, 2.145, 21.742], [-10.047, 7.506, 21.742], [-13.142, 4.094, 21.742], [-7.216, 3.98, 24.049], [-9.467, 5.929, 24.049], [-12.562, 2.518, 24.049], [-11.718, 7.879, 24.049], [-14.813, 4.467, 24.049], [-9.045, 8.61, 24.049], [-9.889, 3.249, 24.049], [-12.984, -0.163, 24.049], [-12.14, 5.198, 24.049], [-6.794, 6.66, 24.049]]}, "work_of_adhesion_is_capped": "The calculated work to part is larger than the metal's own work of cohesion, so the work of adhesion is the latter. The work to part is the interface's, and a margin of under about 0.1 J/m² doesn't settle which would break first.", "notes_on_the_results": {"known_limit": "There is no Hubbard U, and no spin unless the metal is a magnet, so the oxide's metal ions at the cut face may be poorly described. ", "warnings": ["The ceramic's top, from which the height is taken, is at its highest O, and 0.64 Å above the bare face's. Of the atoms in its outer 1 Å, 7 of 10 O have risen by 0.20 to 0.64 Å. The rest have kept their heights within 0.1 Å.", "By PET-MAD's energies of known phases, these two would react, by 1.11 eV an atom. This is their contact before any new phase has grown."]}, "run_times": ["search of a film's placings with PET-MAD (120 atoms): 82 s on 16 vCPUs (AMD EPYC).", "r²SCAN+rVV10 relaxation of a slab, 5 runs (40 to 120 atoms): 48 to 1,631 s each on 16 vCPUs (Intel Xeon)."]}